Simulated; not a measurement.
{"material": "amorphous Al₀.₇Ta₀.₃O₁.₃₁N₀.₃₃ on GaN", "family": "amorphous insulators on GaN and silicon carbide", "design": {"channel": "GaN", "host": "Al", "guest": "Ta", "share": 0.3, "nitrogen": 0.2}, "what": "one periodic stack of amorphous Al₀.₇Ta₀.₃O₁.₃₁N₀.₃₃ and GaN(0001), with two interfaces", "formula": "Al33Ga120Ta14H18N137O68", "method": "Quenched from the melt with the learned potential PET-MAD, and partly relaxed in r²SCAN with the channel's inner planes held. The barriers use this stack's line-up, HSE06 edges for the channel, and dielectric-dependent PBE0 edges for the vibrating glass. The channel is two mirrored halves, whose backs are capped with hydrogen and face each other across a gap.", "check_against_measurements": {"summary": "Barriers for holes were compared with 18 photoemission values from three groups, mostly of simple oxides on GaN. A change of insulator within one group's values was 0.63 eV off, against 1.03 eV for predicting no change, but among the metal oxides alone it was hardly better than predicting no change. Barriers for electrons failed the same check (1.6 eV off, no better than no change), and oxynitrides, the interface's own dipole and the other properties are unchecked.", "properties": {"barrier for holes": {"bar": "missed, with an error in a change of 0.63 eV, where 0.5 was allowed and predicting no change gives 1.03", "least_change_taken_as_resolved": "0.65 eV"}}, "failed": {"barrier for electrons": "an error in a change of 1.63 eV, against a bar of 0.50 and 1.60 for predicting no change"}}, "known_limit": "Against 12 measured cases on GaN and SiC, ten of this method's conduction edges were within about 0.8 eV, as often high as low. MgO's was about 3 eV too low, and that of an oxide of Al and Ti 1.5 eV too high. So a change in the barrier for electrons between insulators was no better than predicting none.", "caveats": ["By our own rule, a cell is partly crystallised if its cations' strongest Bragg peak is over half a perfect crystal's. Glassy ones have 0.15 to 0.4 of it, and some lie between.", "The hybrid's gaps of these glasses can miss those of real films by about 2 eV either way. Silica's is 9.9 eV against a measured 8.9 (Afanas'ev and Stesmans, 2000), and MgO's barriers on GaN are 2.3 eV for holes and 0.1 for electrons, against a measured 1.2 and 2.8 (Supardan and colleagues, 2019)."], "against_photoemission": "This very pair wasn't compared. In the check's Al₂O₃ on GaN, the insulator's conduction edge over the channel's valence edge is 0.13 eV above the median of 3 series of measurements (whose values span 0.8 eV), and the barrier for holes is within 0.1 eV of the median of 2 series of measurements (whose values span 0.8 eV). Nitrogen moves the valence edge, and this design may miss by another amount.", "quench_ps": 13.8, "partly_crystallised": false, "strongest_bragg_peak_of_the_cations": 0.181, "barriers_ev": {"electrons": 1.507, "holes": 0.765}, "r2scan_gap_at_one_k_point_ev": 1.956, "largest_force_left_ev_angstrom": 0.08, "structure_from_learned_potential": {"lattice_angstrom": [[9.567, 5.524, 0.0], [-9.567, 5.524, 0.0], [0.0, 0.0, 46.256]], "sites_fractional": [["Ga", 0.9997, 0.4961, 0.607], ["Ga", 0.1644, 0.8322, 0.6061], ["Ga", 0.9948, 0.9972, 0.605], ["Ga", 0.1641, 0.3305, 0.606], ["Ga", 0.3323, 0.6699, 0.6065], ["Ga", 0.329, 0.1632, 0.607], ["Ga", 0.4967, 0.5004, 0.6069], ["Ga", 0.6651, 0.8316, 0.6094], ["Ga", 0.4989, 0.9986, 0.6053], ["Ga", 0.6646, 0.3303, 0.6059], ["Ga", 0.8285, 0.6612, 0.6079], ["Ga", 0.8306, 0.1611, 0.6055], ["N", 0.1644, 0.6646, 0.5924], ["N", 0.3326, 0.9981, 0.5921], ["N", 0.1628, 0.1648, 0.5919], ["N", 0.3308, 0.5005, 0.5932], ["N", 0.501, 0.8319, 0.5927], ["N", 0.4972, 0.3332, 0.5939], ["N", 0.6648, 0.6651, 0.5937], ["N", 0.8272, 0.9935, 0.5919], ["N", 0.6655, 0.1653, 0.5921], ["N", 0.8325, 0.4985, 0.5931], ["N", 0.9938, 0.8276, 0.5927], ["N", 0.9975, 0.3298, 0.5923], ["Ga", 0.1665, 0.6664, 0.5505], ["Ga", 0.3333, 0.9998, 0.5503], ["Ga", 0.1662, 0.1666, 0.5502], ["Ga", 0.333, 0.5003, 0.5507], ["Ga", 0.5008, 0.833, 0.5507], ["Ga", 0.4995, 0.3333, 0.5509], ["Ga", 0.6669, 0.6672, 0.5511], ["Ga", 0.832, 0.9986, 0.5503], ["Ga", 0.6667, 0.1665, 0.5502], ["Ga", 0.8337, 0.5004, 0.5508], ["Ga", 0.9989, 0.832, 0.5506], ["Ga", 0.9998, 0.3331, 0.5504], ["N", 0.0, 0.5, 0.5366], ["N", 0.1667, 0.8333, 0.5366], ["N", 0.0, 0.0, 0.5366], ["N", 0.1667, 0.3333, 0.5366], ["N", 0.3333, 0.6667, 0.5366], ["N", 0.3333, 0.1667, 0.5366], ["N", 0.5, 0.5, 0.5366], ["N", 0.6667, 0.8333, 0.5366], ["N", 0.5, 0.0, 0.5366], ["N", 0.6667, 0.3333, 0.5366], ["N", 0.8333, 0.6667, 0.5366], ["N", 0.8333, 0.1667, 0.5366], ["Ga", 0.0, 0.5, 0.4943], ["Ga", 0.1667, 0.8333, 0.4943], ["Ga", 0.0, 0.0, 0.4943], ["Ga", 0.1667, 0.3333, 0.4943], ["Ga", 0.3333, 0.6667, 0.4943], ["Ga", 0.3333, 0.1667, 0.4943], ["Ga", 0.5, 0.5, 0.4943], ["Ga", 0.6667, 0.8333, 0.4943], ["Ga", 0.5, 0.0, 0.4943], ["Ga", 0.6667, 0.3333, 0.4943], ["Ga", 0.8333, 0.6667, 0.4943], ["Ga", 0.8333, 0.1667, 0.4943], ["N", 0.1667, 0.6667, 0.4804], ["N", 0.3333, 1.0, 0.4804], ["N", 0.1667, 0.1667, 0.4804], ["N", 0.3333, 0.5, 0.4804], ["N", 0.5, 0.8333, 0.4804], ["N", 0.5, 0.3333, 0.4804], ["N", 0.6667, 0.6667, 0.4804], ["N", 0.8333, 1.0, 0.4804], ["N", 0.6667, 0.1667, 0.4804], ["N", 0.8333, 0.5, 0.4804], ["N", 0.0, 0.8333, 0.4804], ["N", 1.0, 0.3333, 0.4804], ["Ga", 0.1667, 0.6667, 0.4381], ["Ga", 0.3333, 1.0, 0.4381], ["Ga", 0.1667, 0.1667, 0.4381], ["Ga", 0.3333, 0.5, 0.4381], ["Ga", 0.5, 0.8333, 0.4381], ["Ga", 0.5, 0.3333, 0.4381], ["Ga", 0.6667, 0.6667, 0.4381], ["Ga", 0.8333, 1.0, 0.4381], ["Ga", 0.6667, 0.1667, 0.4381], ["Ga", 0.8333, 0.5, 0.4381], ["Ga", 0.0, 0.8333, 0.4381], ["Ga", 1.0, 0.3333, 0.4381], ["N", 0.0, 0.5, 0.4243], ["N", 0.1667, 0.8333, 0.4243], ["N", 0.0, 0.0, 0.4243], ["N", 0.1667, 0.3333, 0.4243], ["N", 0.3333, 0.6667, 0.4243], ["N", 0.3333, 0.1667, 0.4243], ["N", 0.5, 0.5, 0.4243], ["N", 0.6667, 0.8333, 0.4243], ["N", 0.5, 0.0, 0.4243], ["N", 0.6667, 0.3333, 0.4243], ["N", 0.8333, 0.6667, 0.4243], ["N", 0.8333, 0.1667, 0.4243], ["Ga", 0.0, 0.5, 0.382], ["Ga", 0.1667, 0.8333, 0.382], ["Ga", 0.0, 0.0, 0.382], ["Ga", 0.1667, 0.3333, 0.382], ["Ga", 0.3333, 0.6667, 0.382], ["Ga", 0.3333, 0.1667, 0.382], ["Ga", 0.5, 0.5, 0.382], ["Ga", 0.6667, 0.8333, 0.382], ["Ga", 0.5, 0.0, 0.382], ["Ga", 0.6667, 0.3333, 0.382], ["Ga", 0.8333, 0.6667, 0.382], ["Ga", 0.8333, 0.1667, 0.382], ["N", 0.1667, 0.6667, 0.3681], ["N", 0.3333, 1.0, 0.3681], ["N", 0.1667, 0.1667, 0.3681], ["N", 0.3333, 0.5, 0.3681], ["N", 0.5, 0.8333, 0.3681], ["N", 0.5, 0.3333, 0.3681], ["N", 0.6667, 0.6667, 0.3681], ["N", 0.8333, 1.0, 0.3681], ["N", 0.6667, 0.1667, 0.3681], ["N", 0.8333, 0.5, 0.3681], ["N", 0.0, 0.8333, 0.3681], ["N", 1.0, 0.3333, 0.3681], ["H", 0.3333, 1.0, 0.3461], ["H", 0.1667, 0.1667, 0.3461], ["H", 0.3333, 0.5, 0.3461], ["H", 0.5, 0.8333, 0.3461], ["H", 0.6667, 0.6667, 0.3461], ["H", 0.6667, 0.1667, 0.3461], ["H", 0.8333, 0.5, 0.3461], ["H", 0.0, 0.8333, 0.3461], ["H", 1.0, 0.3333, 0.3461], ["Ga", 0.0052, 0.5073, 0.0014], ["Ga", 0.1665, 0.836, 0.002], ["Ga", 0.0013, 0.0022, 0.9996], ["Ga", 0.1661, 0.3329, 0.0008], ["Ga", 0.336, 0.6724, 0.0013], ["Ga", 0.3333, 0.171, 0.9983], ["Ga", 0.4995, 0.5041, 0.0025], ["Ga", 0.6632, 0.8419, 0.9963], ["Ga", 0.4971, 0.0094, 0.9979], ["Ga", 0.671, 0.3415, 0.0016], ["Ga", 0.832, 0.6695, 0.9993], ["Ga", 0.8327, 0.1758, 0.9995], ["N", 0.17, 0.6717, 0.0151], ["N", 0.3327, 0.0058, 0.0134], ["N", 0.1671, 0.1683, 0.0135], ["N", 0.3312, 0.5009, 0.0144], ["N", 0.4999, 0.8428, 0.0129], ["N", 0.5, 0.3351, 0.0139], ["N", 0.6665, 0.6761, 0.0129], ["N", 0.8343, 0.0063, 0.0115], ["N", 0.6652, 0.1711, 0.0141], ["N", 0.8379, 0.5075, 0.0149], ["N", 0.9972, 0.8359, 0.0144], ["N", 0.0011, 0.3352, 0.0143], ["Ga", 0.1672, 0.6672, 0.0568], ["Ga", 0.3342, 0.0012, 0.0558], ["Ga", 0.167, 0.1665, 0.056], ["Ga", 0.3327, 0.4999, 0.0566], ["Ga", 0.5009, 0.8353, 0.0554], ["Ga", 0.4997, 0.3326, 0.0562], ["Ga", 0.6676, 0.6692, 0.0556], ["Ga", 0.8333, 0.0006, 0.055], ["Ga", 0.6662, 0.1667, 0.056], ["Ga", 0.8341, 0.5014, 0.0566], ["Ga", 0.9992, 0.8334, 0.0562], ["Ga", 0.9998, 0.333, 0.0563], ["N", 0.0, 0.5, 0.07], ["N", 0.1667, 0.8333, 0.07], ["N", 0.0, 0.0, 0.07], ["N", 0.1667, 0.3333, 0.07], ["N", 0.3333, 0.6667, 0.07], ["N", 0.3333, 0.1667, 0.07], ["N", 0.5, 0.5, 0.07], ["N", 0.6667, 0.8333, 0.07], ["N", 0.5, 0.0, 0.07], ["N", 0.6667, 0.3333, 0.07], ["N", 0.8333, 0.6667, 0.07], ["N", 0.8333, 0.1667, 0.07], ["Ga", 0.0, 0.5, 0.1123], ["Ga", 0.1667, 0.8333, 0.1123], ["Ga", 0.0, 0.0, 0.1123], ["Ga", 0.1667, 0.3333, 0.1123], ["Ga", 0.3333, 0.6667, 0.1123], ["Ga", 0.3333, 0.1667, 0.1123], ["Ga", 0.5, 0.5, 0.1123], ["Ga", 0.6667, 0.8333, 0.1123], ["Ga", 0.5, 0.0, 0.1123], ["Ga", 0.6667, 0.3333, 0.1123], ["Ga", 0.8333, 0.6667, 0.1123], ["Ga", 0.8333, 0.1667, 0.1123], ["N", 0.1667, 0.6667, 0.1261], ["N", 0.3333, 1.0, 0.1261], ["N", 0.1667, 0.1667, 0.1261], ["N", 0.3333, 0.5, 0.1261], ["N", 0.5, 0.8333, 0.1261], ["N", 0.5, 0.3333, 0.1261], ["N", 0.6667, 0.6667, 0.1261], ["N", 0.8333, 1.0, 0.1261], ["N", 0.6667, 0.1667, 0.1261], ["N", 0.8333, 0.5, 0.1261], ["N", 0.0, 0.8333, 0.1261], ["N", 1.0, 0.3333, 0.1261], ["Ga", 0.1667, 0.6667, 0.1684], ["Ga", 0.3333, 1.0, 0.1684], ["Ga", 0.1667, 0.1667, 0.1684], ["Ga", 0.3333, 0.5, 0.1684], ["Ga", 0.5, 0.8333, 0.1684], ["Ga", 0.5, 0.3333, 0.1684], ["Ga", 0.6667, 0.6667, 0.1684], ["Ga", 0.8333, 1.0, 0.1684], ["Ga", 0.6667, 0.1667, 0.1684], ["Ga", 0.8333, 0.5, 0.1684], ["Ga", 0.0, 0.8333, 0.1684], ["Ga", 1.0, 0.3333, 0.1684], ["N", 0.0, 0.5, 0.1823], ["N", 0.1667, 0.8333, 0.1823], ["N", 0.0, 0.0, 0.1823], ["N", 0.1667, 0.3333, 0.1823], ["N", 0.3333, 0.6667, 0.1823], ["N", 0.3333, 0.1667, 0.1823], ["N", 0.5, 0.5, 0.1823], ["N", 0.6667, 0.8333, 0.1823], ["N", 0.5, 0.0, 0.1823], ["N", 0.6667, 0.3333, 0.1823], ["N", 0.8333, 0.6667, 0.1823], ["N", 0.8333, 0.1667, 0.1823], ["Ga", 0.0, 0.5, 0.2246], ["Ga", 0.1667, 0.8333, 0.2246], ["Ga", 0.0, 0.0, 0.2246], ["Ga", 0.1667, 0.3333, 0.2246], ["Ga", 0.3333, 0.6667, 0.2246], ["Ga", 0.3333, 0.1667, 0.2246], ["Ga", 0.5, 0.5, 0.2246], ["Ga", 0.6667, 0.8333, 0.2246], ["Ga", 0.5, 0.0, 0.2246], ["Ga", 0.6667, 0.3333, 0.2246], ["Ga", 0.8333, 0.6667, 0.2246], ["Ga", 0.8333, 0.1667, 0.2246], ["N", 0.1667, 0.6667, 0.2384], ["N", 0.3333, 1.0, 0.2384], ["N", 0.1667, 0.1667, 0.2384], ["N", 0.3333, 0.5, 0.2384], ["N", 0.5, 0.8333, 0.2384], ["N", 0.5, 0.3333, 0.2384], ["N", 0.6667, 0.6667, 0.2384], ["N", 0.8333, 1.0, 0.2384], ["N", 0.6667, 0.1667, 0.2384], ["N", 0.8333, 0.5, 0.2384], ["N", 0.0, 0.8333, 0.2384], ["N", 1.0, 0.3333, 0.2384], ["H", 0.3333, 1.0, 0.2605], ["H", 0.1667, 0.1667, 0.2605], ["H", 0.3333, 0.5, 0.2605], ["H", 0.5, 0.8333, 0.2605], ["H", 0.6667, 0.6667, 0.2605], ["H", 0.6667, 0.1667, 0.2605], ["H", 0.8333, 0.5, 0.2605], ["H", 0.0, 0.8333, 0.2605], ["H", 1.0, 0.3333, 0.2605], ["Al", 0.4983, 0.3298, 0.8387], ["O", 0.9918, 0.6371, 0.6903], ["Al", 0.9428, 0.4067, 0.7828], ["O", 0.8423, 0.6907, 0.86], ["Al", 0.1112, 0.577, 0.8297], ["O", 0.1676, 0.319, 0.958], ["O", 0.507, 0.4934, 0.9628], ["O", 0.4879, 0.5301, 0.6477], ["N", 0.8505, 0.203, 0.8681], ["O", 0.9691, 0.1549, 0.6884], ["O", 0.4209, 0.6442, 0.6928], ["Al", 0.2219, 0.0945, 0.881], ["O", 0.3299, 0.1828, 0.7444], ["Al", 0.3489, 0.6962, 0.7215], ["N", 0.8954, 0.244, 0.8007], ["O", 0.8257, 0.2941, 0.6844], ["O", 0.1612, 0.6995, 0.8569], ["Ta", 0.6413, 0.9136, 0.8535], ["Al", 0.328, 0.5357, 0.7727], ["O", 0.483, 0.0509, 0.7525], ["O", 0.0337, 0.0033, 0.9585], ["Al", 0.4253, 0.0597, 0.8345], ["O", 0.0171, 0.9565, 0.751], ["N", 0.1668, 0.5403, 0.9051], ["Ta", 0.7047, 0.8386, 0.9205], ["N", 0.506, 0.2296, 0.8036], ["Al", 0.1672, 0.1655, 0.9402], ["O", 0.5882, 0.8627, 0.8943], ["O", 0.2994, 0.0486, 0.9083], ["O", 0.1011, 0.2485, 0.7409], ["N", 0.1512, 0.8343, 0.6468], ["O", 0.3616, 0.1606, 0.8531], ["O", 0.9378, 0.7422, 0.8035], ["N", 0.1169, 0.1587, 0.9012], ["O", 0.3976, 0.4229, 0.8401], ["O", 0.0826, 0.1962, 0.8372], ["N", 0.8564, 0.8935, 0.7001], ["O", 0.9867, 0.9831, 0.6449], ["O", 0.4805, 0.7994, 0.7467], ["Al", 0.3463, 0.1787, 0.7041], ["O", 0.2356, 0.5546, 0.7436], ["N", 0.1688, 0.0427, 0.6967], ["O", 0.638, 0.6171, 0.7049], ["O", 0.1022, 0.5545, 0.7934], ["Al", 0.9254, 0.8627, 0.8716], ["O", 0.28, 0.7729, 0.6993], ["N", 0.6352, 0.5135, 0.8163], ["O", 0.6194, 0.1395, 0.9115], ["O", 0.1471, 0.8269, 0.9628], ["Ta", 0.8333, 0.5927, 0.8271], ["O", 0.9209, 0.9751, 0.7995], ["O", 0.2138, 0.1312, 0.7926], ["O", 0.8059, 0.2068, 0.96], ["Al", 0.6553, 0.6613, 0.6659], ["O", 0.4695, 0.6556, 0.7941], ["O", 0.2302, 0.3813, 0.7925], ["N", 0.6677, 0.8284, 0.6514], ["O", 0.813, 0.4601, 0.786], ["Al", 0.0785, 0.052, 0.8197], ["O", 0.0466, 0.7389, 0.9085], ["Ta", 0.8351, 0.4792, 0.6699], ["Ta", 0.3745, 0.0917, 0.7772], ["O", 0.717, 0.0059, 0.7593], ["Ta", 0.1523, 0.6892, 0.6676], ["Al", 0.5183, 0.4624, 0.7259], ["Al", 0.4381, 0.1408, 0.9324], ["Al", 0.5233, 0.5898, 0.8241], ["O", 0.5373, 0.0098, 0.8499], ["O", 0.641, 0.333, 0.8574], ["O", 0.323, 0.1745, 0.9579], ["Al", 0.821, 0.0644, 0.791], ["Ta", 0.7308, 0.2709, 0.8833], ["N", 0.6503, 0.8761, 0.9563], ["Al", 0.9011, 0.826, 0.7747], ["Ta", 0.0003, 0.8168, 0.9413], ["O", 0.5257, 0.9981, 0.6452], ["O", 0.3269, 0.6445, 0.9618], ["O", 0.845, 0.1458, 0.6449], ["Ta", 0.3223, 0.4597, 0.6745], ["O", 0.6404, 0.6397, 0.9132], ["O", 0.5333, 0.3266, 0.919], ["N", 0.8318, 0.6744, 0.9574], ["Al", 0.5088, 0.8382, 0.6662], ["Al", 0.0837, 0.3983, 0.7298], ["O", 0.3992, 0.4459, 0.7536], ["N", 0.6023, 0.9834, 0.6964], ["Al", 0.8463, 0.3758, 0.9457], ["Al", 0.5814, 0.9826, 0.7358], ["Al", 0.6692, 0.0584, 0.941], ["O", 0.9406, 0.4178, 0.7437], ["O", 0.5603, 0.7237, 0.848], ["Al", 0.2418, 0.2661, 0.7644], ["O", 0.7071, 0.3884, 0.962], ["N", 0.3802, 0.3606, 0.6975], ["Al", 0.9878, 0.3024, 0.6674], ["O", 0.9286, 0.5003, 0.8436], ["O", 0.6798, 0.3209, 0.6457], ["Ta", 0.0459, 0.5917, 0.8888], ["O", 0.51, 0.054, 0.9581], ["O", 0.7781, 0.6125, 0.6492], ["N", 0.8549, 0.4286, 0.9065], ["N", 0.0186, 0.49, 0.961], ["Al", 0.9639, 0.2711, 0.8368], ["O", 0.1335, 0.4331, 0.6929], ["O", 0.3157, 0.9542, 0.8063], ["O", 0.8763, 0.6826, 0.7447], ["Al", 0.6038, 0.8196, 0.7757], ["Al", 0.6302, 0.3971, 0.7862], ["Ta", 0.6301, 0.1454, 0.6753], ["O", 0.8345, 0.9568, 0.8644], ["Al", 0.8224, 0.5031, 0.7412], ["Al", 0.1476, 0.9961, 0.6588], ["O", 0.297, 0.1404, 0.6449], ["Al", 0.2244, 0.362, 0.83], ["O", 0.6671, 0.9245, 0.8102], ["O", 0.3381, 0.7037, 0.6467], ["O", 0.128, 0.4365, 0.8432], ["Ta", 0.0227, 0.0489, 0.7165], ["Ta", 0.6351, 0.4989, 0.9378], ["O", 0.8152, 0.0505, 0.9189], ["Al", 0.9378, 0.1207, 0.8905], ["O", 0.4988, 0.1736, 0.6937], ["O", 0.0875, 0.9695, 0.854], ["O", 0.7524, 0.4567, 0.7052], ["O", 0.7238, 0.7704, 0.7617], ["Al", 0.8482, 0.9919, 0.6666], ["O", 0.626, 0.426, 0.7495], ["O", 0.1691, 0.3465, 0.6465], ["N", 0.0077, 0.4936, 0.6481], ["Al", 0.781, 0.7485, 0.7252], ["O", 0.8979, 0.8623, 0.9095], ["Ta", 0.1767, 0.4969, 0.9439]]}, "structure_after_r2scan": {"lattice_angstrom": [[9.567, 5.524, 0.0], [-9.567, 5.524, 0.0], [0.0, 0.0, 46.256]], "sites_fractional": [["Ga", 0.0033, 0.4968, 0.6071], ["Ga", 0.1669, 0.8317, 0.6061], ["Ga", 0.9971, 0.9964, 0.605], ["Ga", 0.165, 0.3291, 0.6063], ["Ga", 0.336, 0.6712, 0.607], ["Ga", 0.3308, 0.1629, 0.607], ["Ga", 0.4975, 0.4986, 0.6073], ["Ga", 0.668, 0.8301, 0.609], ["Ga", 0.5022, 0.9999, 0.6048], ["Ga", 0.6667, 0.3295, 0.6061], ["Ga", 0.8301, 0.6603, 0.6076], ["Ga", 0.8331, 0.1602, 0.6059], ["N", 0.168, 0.665, 0.5925], ["N", 0.3351, 0.9983, 0.5922], ["N", 0.1646, 0.1644, 0.592], ["N", 0.3322, 0.5003, 0.5938], ["N", 0.5039, 0.8325, 0.5928], ["N", 0.4995, 0.3327, 0.594], ["N", 0.6656, 0.663, 0.5937], ["N", 0.8298, 0.9931, 0.592], ["N", 0.6691, 0.1658, 0.592], ["N", 0.8348, 0.4979, 0.5933], ["N", 0.996, 0.8269, 0.5928], ["N", 0.9992, 0.3294, 0.5926], ["Ga", 0.167, 0.6665, 0.5506], ["Ga", 0.3335, 0.9999, 0.5503], ["Ga", 0.1664, 0.1666, 0.5503], ["Ga", 0.3331, 0.5003, 0.5509], ["Ga", 0.501, 0.833, 0.5507], ["Ga", 0.4997, 0.3333, 0.551], ["Ga", 0.6669, 0.6668, 0.5511], ["Ga", 0.8323, 0.9987, 0.5504], ["Ga", 0.6673, 0.1667, 0.5501], ["Ga", 0.8341, 0.5004, 0.5509], ["Ga", 0.9991, 0.832, 0.5506], ["Ga", 0.9999, 0.3329, 0.5506], ["N", 0.0, 0.5, 0.5366], ["N", 0.1667, 0.8333, 0.5366], ["N", 0.0, 0.0, 0.5366], ["N", 0.1667, 0.3333, 0.5366], ["N", 0.3333, 0.6667, 0.5366], ["N", 0.3333, 0.1667, 0.5366], ["N", 0.5, 0.5, 0.5366], ["N", 0.6667, 0.8333, 0.5366], ["N", 0.5, 0.0, 0.5366], ["N", 0.6667, 0.3333, 0.5366], ["N", 0.8333, 0.6667, 0.5366], ["N", 0.8333, 0.1667, 0.5366], ["Ga", 0.0, 0.5, 0.4943], ["Ga", 0.1667, 0.8333, 0.4943], ["Ga", 0.0, 0.0, 0.4943], ["Ga", 0.1667, 0.3333, 0.4943], ["Ga", 0.3333, 0.6667, 0.4943], ["Ga", 0.3333, 0.1667, 0.4943], ["Ga", 0.5, 0.5, 0.4943], ["Ga", 0.6667, 0.8333, 0.4943], ["Ga", 0.5, 0.0, 0.4943], ["Ga", 0.6667, 0.3333, 0.4943], ["Ga", 0.8333, 0.6667, 0.4943], ["Ga", 0.8333, 0.1667, 0.4943], ["N", 0.1667, 0.6667, 0.4804], ["N", 0.3333, 1.0, 0.4804], ["N", 0.1667, 0.1667, 0.4804], ["N", 0.3333, 0.5, 0.4804], ["N", 0.5, 0.8333, 0.4804], ["N", 0.5, 0.3333, 0.4804], ["N", 0.6667, 0.6667, 0.4804], ["N", 0.8333, 1.0, 0.4804], ["N", 0.6667, 0.1667, 0.4804], ["N", 0.8333, 0.5, 0.4804], ["N", 0.0, 0.8333, 0.4804], ["N", 1.0, 0.3333, 0.4804], ["Ga", 0.1667, 0.6667, 0.4381], ["Ga", 0.3333, 1.0, 0.4381], ["Ga", 0.1667, 0.1667, 0.4381], ["Ga", 0.3333, 0.5, 0.4381], ["Ga", 0.5, 0.8333, 0.4381], ["Ga", 0.5, 0.3333, 0.4381], ["Ga", 0.6667, 0.6667, 0.4381], ["Ga", 0.8333, 1.0, 0.4381], ["Ga", 0.6667, 0.1667, 0.4381], ["Ga", 0.8333, 0.5, 0.4381], ["Ga", 0.0, 0.8333, 0.4381], ["Ga", 1.0, 0.3333, 0.4381], ["N", 0.0, 0.5, 0.4243], ["N", 0.1667, 0.8333, 0.4243], ["N", 0.0, 0.0, 0.4243], ["N", 0.1667, 0.3333, 0.4243], ["N", 0.3333, 0.6667, 0.4243], ["N", 0.3333, 0.1667, 0.4243], ["N", 0.5, 0.5, 0.4243], ["N", 0.6667, 0.8333, 0.4243], ["N", 0.5, 0.0, 0.4243], ["N", 0.6667, 0.3333, 0.4243], ["N", 0.8333, 0.6667, 0.4243], ["N", 0.8333, 0.1667, 0.4243], ["Ga", 0.0, 0.5, 0.382], ["Ga", 0.1667, 0.8333, 0.382], ["Ga", 0.0, 0.0, 0.382], ["Ga", 0.1667, 0.3333, 0.382], ["Ga", 0.3333, 0.6667, 0.382], ["Ga", 0.3333, 0.1667, 0.382], ["Ga", 0.5, 0.5, 0.382], ["Ga", 0.6667, 0.8333, 0.382], ["Ga", 0.5, 0.0, 0.382], ["Ga", 0.6667, 0.3333, 0.382], ["Ga", 0.8333, 0.6667, 0.382], ["Ga", 0.8333, 0.1667, 0.382], ["N", 0.1667, 0.6667, 0.3681], ["N", 0.3333, 1.0, 0.3681], ["N", 0.1667, 0.1667, 0.3681], ["N", 0.3333, 0.5, 0.3681], ["N", 0.5, 0.8333, 0.3681], ["N", 0.5, 0.3333, 0.3681], ["N", 0.6667, 0.6667, 0.3681], ["N", 0.8333, 1.0, 0.3681], ["N", 0.6667, 0.1667, 0.3681], ["N", 0.8333, 0.5, 0.3681], ["N", 0.0, 0.8333, 0.3681], ["N", 1.0, 0.3333, 0.3681], ["H", 0.3333, 1.0, 0.3461], ["H", 0.1667, 0.1667, 0.3461], ["H", 0.3333, 0.5, 0.3461], ["H", 0.5, 0.8333, 0.3461], ["H", 0.6667, 0.6667, 0.3461], ["H", 0.6667, 0.1667, 0.3461], ["H", 0.8333, 0.5, 0.3461], ["H", 0.0, 0.8333, 0.3461], ["H", 1.0, 0.3333, 0.3461], ["Ga", 0.0056, 0.505, 0.0014], ["Ga", 0.1664, 0.8343, 0.002], ["Ga", 0.0011, 1.0, 0.9996], ["Ga", 0.1657, 0.33, 0.0009], ["Ga", 0.3357, 0.671, 0.001], ["Ga", 0.3333, 0.1688, 0.9986], ["Ga", 0.5002, 0.502, 0.0022], ["Ga", 0.6633, 0.8395, 0.9964], ["Ga", 0.4978, 0.0076, 0.9977], ["Ga", 0.6712, 0.3397, 0.0017], ["Ga", 0.8323, 0.6679, 0.9991], ["Ga", 0.833, 0.1735, 0.9996], ["N", 0.1703, 0.6703, 0.0151], ["N", 0.3333, 0.004, 0.0134], ["N", 0.1672, 0.1662, 0.0137], ["N", 0.3317, 0.4994, 0.0141], ["N", 0.4999, 0.841, 0.0129], ["N", 0.5004, 0.3333, 0.014], ["N", 0.6666, 0.6738, 0.013], ["N", 0.8346, 0.0045, 0.0117], ["N", 0.6656, 0.1695, 0.014], ["N", 0.8383, 0.506, 0.0149], ["N", 0.9974, 0.8343, 0.0144], ["N", 0.0014, 0.3329, 0.0145], ["Ga", 0.1672, 0.667, 0.0567], ["Ga", 0.3343, 0.001, 0.0557], ["Ga", 0.1668, 0.1662, 0.056], ["Ga", 0.3328, 0.4998, 0.0564], ["Ga", 0.5006, 0.8351, 0.0553], ["Ga", 0.4997, 0.3325, 0.0562], ["Ga", 0.6676, 0.669, 0.0555], ["Ga", 0.8333, 0.0004, 0.055], ["Ga", 0.6661, 0.1664, 0.056], ["Ga", 0.8343, 0.5015, 0.0565], ["Ga", 0.999, 0.8332, 0.0562], ["Ga", 0.9998, 0.3327, 0.0564], ["N", 0.0, 0.5, 0.07], ["N", 0.1667, 0.8333, 0.07], ["N", 0.0, 0.0, 0.07], ["N", 0.1667, 0.3333, 0.07], ["N", 0.3333, 0.6667, 0.07], ["N", 0.3333, 0.1667, 0.07], ["N", 0.5, 0.5, 0.07], ["N", 0.6667, 0.8333, 0.07], ["N", 0.5, 0.0, 0.07], ["N", 0.6667, 0.3333, 0.07], ["N", 0.8333, 0.6667, 0.07], ["N", 0.8333, 0.1667, 0.07], ["Ga", 0.0, 0.5, 0.1123], ["Ga", 0.1667, 0.8333, 0.1123], ["Ga", 0.0, 0.0, 0.1123], ["Ga", 0.1667, 0.3333, 0.1123], ["Ga", 0.3333, 0.6667, 0.1123], ["Ga", 0.3333, 0.1667, 0.1123], ["Ga", 0.5, 0.5, 0.1123], ["Ga", 0.6667, 0.8333, 0.1123], ["Ga", 0.5, 0.0, 0.1123], ["Ga", 0.6667, 0.3333, 0.1123], ["Ga", 0.8333, 0.6667, 0.1123], ["Ga", 0.8333, 0.1667, 0.1123], ["N", 0.1667, 0.6667, 0.1261], ["N", 0.3333, 1.0, 0.1261], ["N", 0.1667, 0.1667, 0.1261], ["N", 0.3333, 0.5, 0.1261], ["N", 0.5, 0.8333, 0.1261], ["N", 0.5, 0.3333, 0.1261], ["N", 0.6667, 0.6667, 0.1261], ["N", 0.8333, 1.0, 0.1261], ["N", 0.6667, 0.1667, 0.1261], ["N", 0.8333, 0.5, 0.1261], ["N", 0.0, 0.8333, 0.1261], ["N", 1.0, 0.3333, 0.1261], ["Ga", 0.1667, 0.6667, 0.1684], ["Ga", 0.3333, 1.0, 0.1684], ["Ga", 0.1667, 0.1667, 0.1684], ["Ga", 0.3333, 0.5, 0.1684], ["Ga", 0.5, 0.8333, 0.1684], ["Ga", 0.5, 0.3333, 0.1684], ["Ga", 0.6667, 0.6667, 0.1684], ["Ga", 0.8333, 1.0, 0.1684], ["Ga", 0.6667, 0.1667, 0.1684], ["Ga", 0.8333, 0.5, 0.1684], ["Ga", 0.0, 0.8333, 0.1684], ["Ga", 1.0, 0.3333, 0.1684], ["N", 0.0, 0.5, 0.1823], ["N", 0.1667, 0.8333, 0.1823], ["N", 0.0, 0.0, 0.1823], ["N", 0.1667, 0.3333, 0.1823], ["N", 0.3333, 0.6667, 0.1823], ["N", 0.3333, 0.1667, 0.1823], ["N", 0.5, 0.5, 0.1823], ["N", 0.6667, 0.8333, 0.1823], ["N", 0.5, 0.0, 0.1823], ["N", 0.6667, 0.3333, 0.1823], ["N", 0.8333, 0.6667, 0.1823], ["N", 0.8333, 0.1667, 0.1823], ["Ga", 0.0, 0.5, 0.2246], ["Ga", 0.1667, 0.8333, 0.2246], ["Ga", 0.0, 0.0, 0.2246], ["Ga", 0.1667, 0.3333, 0.2246], ["Ga", 0.3333, 0.6667, 0.2246], ["Ga", 0.3333, 0.1667, 0.2246], ["Ga", 0.5, 0.5, 0.2246], ["Ga", 0.6667, 0.8333, 0.2246], ["Ga", 0.5, 0.0, 0.2246], ["Ga", 0.6667, 0.3333, 0.2246], ["Ga", 0.8333, 0.6667, 0.2246], ["Ga", 0.8333, 0.1667, 0.2246], ["N", 0.1667, 0.6667, 0.2384], ["N", 0.3333, 1.0, 0.2384], ["N", 0.1667, 0.1667, 0.2384], ["N", 0.3333, 0.5, 0.2384], ["N", 0.5, 0.8333, 0.2384], ["N", 0.5, 0.3333, 0.2384], ["N", 0.6667, 0.6667, 0.2384], ["N", 0.8333, 1.0, 0.2384], ["N", 0.6667, 0.1667, 0.2384], ["N", 0.8333, 0.5, 0.2384], ["N", 0.0, 0.8333, 0.2384], ["N", 1.0, 0.3333, 0.2384], ["H", 0.3333, 1.0, 0.2605], ["H", 0.1667, 0.1667, 0.2605], ["H", 0.3333, 0.5, 0.2605], ["H", 0.5, 0.8333, 0.2605], ["H", 0.6667, 0.6667, 0.2605], ["H", 0.6667, 0.1667, 0.2605], ["H", 0.8333, 0.5, 0.2605], ["H", 0.0, 0.8333, 0.2605], ["H", 1.0, 0.3333, 0.2605], ["Al", 0.5002, 0.319, 0.8386], ["O", 0.9946, 0.6409, 0.6893], ["Al", 0.9414, 0.3944, 0.7842], ["O", 0.8368, 0.6789, 0.8594], ["Al", 0.115, 0.5692, 0.8309], ["O", 0.1658, 0.3122, 0.9585], ["O", 0.5112, 0.4873, 0.9628], ["O", 0.4889, 0.5217, 0.6483], ["N", 0.8653, 0.207, 0.8699], ["O", 0.9671, 0.1394, 0.6895], ["O", 0.4096, 0.6161, 0.6944], ["Al", 0.2218, 0.0835, 0.8813], ["O", 0.3303, 0.1672, 0.745], ["Al", 0.3461, 0.6803, 0.722], ["N", 0.8972, 0.231, 0.8016], ["O", 0.8343, 0.2919, 0.6842], ["O", 0.1707, 0.6927, 0.8581], ["Ta", 0.639, 0.8986, 0.853], ["Al", 0.3391, 0.5218, 0.772], ["O", 0.4827, 0.034, 0.7529], ["O", 0.0314, 0.9988, 0.9588], ["Al", 0.4265, 0.0488, 0.8349], ["O", 0.0192, 0.9402, 0.751], ["N", 0.1574, 0.5232, 0.9054], ["Ta", 0.7045, 0.8307, 0.9208], ["N", 0.505, 0.2146, 0.8038], ["Al", 0.1653, 0.1592, 0.9403], ["O", 0.5889, 0.8532, 0.8944], ["O", 0.2965, 0.0354, 0.9089], ["O", 0.1026, 0.2338, 0.7418], ["N", 0.1601, 0.8369, 0.6468], ["O", 0.3651, 0.1498, 0.854], ["O", 0.9353, 0.727, 0.8042], ["N", 0.1189, 0.1494, 0.9016], ["O", 0.4, 0.4111, 0.8405], ["O", 0.087, 0.1859, 0.8374], ["N", 0.8592, 0.879, 0.7], ["O", 0.9903, 0.9792, 0.6449], ["O", 0.4838, 0.7855, 0.746], ["Al", 0.3493, 0.1654, 0.7051], ["O", 0.2369, 0.5396, 0.745], ["N", 0.1721, 0.0328, 0.6969], ["O", 0.6402, 0.6059, 0.705], ["O", 0.092, 0.5474, 0.7949], ["Al", 0.9213, 0.8514, 0.8708], ["O", 0.2758, 0.7599, 0.7013], ["N", 0.6341, 0.5007, 0.8157], ["O", 0.6285, 0.1348, 0.9107], ["O", 0.1457, 0.8238, 0.963], ["Ta", 0.8311, 0.5754, 0.8272], ["O", 0.923, 0.9626, 0.7996], ["O", 0.2159, 0.1182, 0.7931], ["O", 0.8059, 0.2009, 0.9601], ["Al", 0.6554, 0.6544, 0.6662], ["O", 0.4746, 0.6444, 0.7939], ["O", 0.2363, 0.3705, 0.7922], ["N", 0.6706, 0.8232, 0.6513], ["O", 0.81, 0.4422, 0.7893], ["Al", 0.0799, 0.0406, 0.8198], ["O", 0.045, 0.7313, 0.9086], ["Ta", 0.8435, 0.4808, 0.6691], ["Ta", 0.3741, 0.0747, 0.7776], ["O", 0.7183, 0.9937, 0.7593], ["Ta", 0.159, 0.6915, 0.6678], ["Al", 0.5251, 0.449, 0.7256], ["Al", 0.4321, 0.1313, 0.933], ["Al", 0.5248, 0.5777, 0.8242], ["O", 0.5405, 0.0003, 0.8499], ["O", 0.648, 0.3299, 0.8565], ["O", 0.3197, 0.1669, 0.9583], ["Al", 0.823, 0.0519, 0.7911], ["Ta", 0.7379, 0.268, 0.883], ["N", 0.6488, 0.8708, 0.9565], ["Al", 0.9028, 0.8114, 0.775], ["Ta", 0.0006, 0.813, 0.9408], ["O", 0.5368, 0.0044, 0.6446], ["O", 0.3246, 0.6431, 0.9615], ["O", 0.8498, 0.1405, 0.6452], ["Ta", 0.3216, 0.4409, 0.6755], ["O", 0.6396, 0.6307, 0.9132], ["O", 0.529, 0.3148, 0.9196], ["N", 0.8318, 0.6736, 0.9574], ["Al", 0.5198, 0.8483, 0.664], ["Al", 0.0849, 0.3838, 0.7312], ["O", 0.4074, 0.4301, 0.7538], ["N", 0.6048, 0.9782, 0.6958], ["Al", 0.8471, 0.3705, 0.9457], ["Al", 0.5823, 0.9693, 0.7355], ["Al", 0.6709, 0.0527, 0.9406], ["O", 0.9404, 0.4053, 0.7448], ["O", 0.5562, 0.7086, 0.8485], ["Al", 0.2447, 0.2512, 0.7648], ["O", 0.7096, 0.3858, 0.9623], ["N", 0.3852, 0.3461, 0.6981], ["Al", 0.9919, 0.289, 0.6684], ["O", 0.9344, 0.4941, 0.8471], ["O", 0.6859, 0.3181, 0.6457], ["Ta", 0.0448, 0.5848, 0.8886], ["O", 0.5106, 0.0508, 0.9578], ["O", 0.7798, 0.6086, 0.649], ["N", 0.8512, 0.4254, 0.9073], ["N", 0.0191, 0.4836, 0.9614], ["Al", 0.9702, 0.2619, 0.8372], ["O", 0.1316, 0.4137, 0.6943], ["O", 0.3155, 0.9401, 0.8073], ["O", 0.8782, 0.6668, 0.7452], ["Al", 0.6072, 0.8073, 0.7751], ["Al", 0.6294, 0.382, 0.7862], ["Ta", 0.6389, 0.1463, 0.6756], ["O", 0.8335, 0.9501, 0.8638], ["Al", 0.8254, 0.489, 0.7404], ["Al", 0.1518, 0.9949, 0.6587], ["O", 0.2993, 0.1416, 0.645], ["Al", 0.2287, 0.351, 0.8297], ["O", 0.6693, 0.9102, 0.8101], ["O", 0.3482, 0.713, 0.6472], ["O", 0.1352, 0.4286, 0.8425], ["Ta", 0.0243, 0.0343, 0.717], ["Ta", 0.6352, 0.4893, 0.9371], ["O", 0.817, 0.041, 0.9192], ["Al", 0.9411, 0.1133, 0.8911], ["O", 0.5068, 0.1701, 0.6949], ["O", 0.0866, 0.9581, 0.8543], ["O", 0.7592, 0.4491, 0.7045], ["O", 0.7273, 0.758, 0.7616], ["Al", 0.8508, 0.9816, 0.667], ["O", 0.6325, 0.4092, 0.7492], ["O", 0.1647, 0.3355, 0.6469], ["N", 0.0178, 0.4987, 0.6483], ["Al", 0.7855, 0.7349, 0.7252], ["O", 0.8959, 0.8539, 0.9087], ["Ta", 0.1769, 0.4908, 0.9442]]}, "definitions": "The barrier for holes is the channel's valence edge less the insulator's, and that for electrons is the insulator's conduction edge less the channel's. By our own rule, the glass's valence edge passes over one filled level for every 20 anions, which in oxides usually puts it 0.2 to 0.7 eV under the highest, and with nitrogen can put it further. Its conduction edge passes over up to as many empty levels that are spread over fewer than ten atoms.", "run_times": ["r²SCAN and HSE06 on the channel's crystal (4 atoms): 11 s on 16 vCPUs (Intel Xeon).", "melt, quench and vibrations of the glass with PET-MAD, 6 runs (116 atoms): 1,038 to 3,293 s each on 4 vCPUs (AMD EPYC, Intel Xeon).", "r²SCAN relaxation of the glass in the DFT code, 6 runs (116 atoms): 190 to 523 s each on 16 vCPUs (Intel Xeon).", "levels of the glass in the DFT code, once with HSE06 and twice with dielectric-dependent PBE0, 6 runs (116 atoms): 250 to 415 s each on 16 vCPUs (Intel Xeon).", "melt and quench of the insulator on the channel with PET-MAD, 10 runs (300 atoms): 1,375 to 2,218 s each on 16 vCPUs (AMD EPYC).", "r²SCAN relaxation of the stack in the DFT code, 10 runs (390 atoms): 388 to 850 s each on 16 vCPUs (Intel Xeon)."]}